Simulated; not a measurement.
{"formula": "NaZr2AsTe2", "space_group": "R-3m", "property": "band gap", "method": {"name": "HSE06, without phonons or spin–orbit coupling, but for the values that name the coupling", "program": "dft", "known_error": "In our tests HSE06 closed several narrow gaps, of up to 0.3 eV, and an optical one of 0.75 eV. A zero can also be false where the real crystal has a lower symmetry."}, "notes": ["The calculation keeps the crystal's symmetry, so it could miss a gap that needs orbitals or charges to order, or atoms to pair."], "structure": {"cell": {"a": 4.007, "c": 32.237}, "sites": [["Na", "3a", 0, 0, 0], ["Zr", "6c", 0, 0, 0.1235], ["As", "3b", 0, 0, 0.5], ["Te", "6c", 0, 0, 0.2672]], "relaxed_in": "r²SCAN+rVV10", "starting_structure": "a calculated one from the Open Quantum Materials Database"}, "values": {"band_gap_eV": 0.0, "band_gap_with_spin_orbit_eV": 0.0}, "ground_state": {"method": "r²SCAN+rVV10", "program": "dft", "energy_above_hull_meV_per_atom": 0, "band_gap_eV": 0.0, "band_gap_with_spin_orbit_eV": 0.0, "magnetic_order": "none"}, "notes_on_the_results": {"notes": ["When HSE06 is made self-consistent with spin–orbit coupling, there is still no gap."]}, "run_times": {"this_property": ["HSE06 single point with band energies (6 atoms, 98 k-points, bands at 8 k-points): 82 s on 16 vCPUs (AMD EPYC).", "r²SCAN+SOC single point with band energies (6 atoms, 196 k-points, with a search for the band edges over many further k-points): 14 s on 16 vCPUs (AMD EPYC).", "HSE06+SOC single point with band energies (6 atoms, 98 k-points, bands at 2 k-points): 3.0 min on 16 vCPUs (AMD EPYC).", "r²SCAN single point, 2 runs (6 atoms): 6 s (100 k-points) and 14 s (722 k-points) on 4 vCPUs (AMD EPYC).", "r²SCAN single point with band energies (6 atoms, 392 k-points, bands at 162 k-points): 13 s on 4 vCPUs (AMD EPYC).", "Together these used 75 vCPU-minutes."]}}